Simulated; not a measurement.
{"formula": "C17H9ClN2O2", "space_group": "P-1", "property": "band gap", "method": {"name": "HSE06, without phonons or spin–orbit coupling, but for the values that name the coupling", "program": "dft", "known_error": ""}, "notes": ["Coordinates of k are in the reciprocal axes of the conventional cell."], "structure": {"cell": {"a": 7.807, "b": 8.083, "c": 12.512, "alpha": 71.87, "beta": 77.69, "gamma": 59.72}, "sites": [["C", "2i", 0.009, 0.3896, 0.3025], ["C", "2i", 0.0434, 0.7506, 0.6303], ["C", "2i", 0.0742, 0.4228, 0.6736], ["C", "2i", 0.1173, 0.1076, 0.7236], ["C", "2i", 0.119, 0.3047, 0.1155], ["C", "2i", 0.1739, 0.714, 0.5337], ["C", "2i", 0.2024, 0.3899, 0.5739], ["C", "2i", 0.2434, 0.0608, 0.6266], ["C", "2i", 0.2488, 0.5389, 0.5041], ["C", "2i", 0.2843, 0.2029, 0.5513], ["C", "2i", 0.2999, 0.2734, 0.0388], ["C", "2i", 0.3359, 0.3367, 0.1995], ["C", "2i", 0.3383, 0.7706, 0.0692], ["C", "2i", 0.3428, 0.2376, 0.933], ["C", "2i", 0.3862, 0.7343, 0.962], ["C", "2i", 0.4309, 0.2886, 0.0902], ["C", "2i", 0.4735, 0.7828, 0.1194], ["H", "2i", 0.019, 0.1093, 0.3479], ["H", "2i", 0.0845, -0.0045, 0.7842], ["H", "2i", 0.2121, 0.8274, 0.4817], ["H", "2i", 0.1999, 0.7821, 0.1153], ["H", "2i", 0.2397, 0.2273, 0.8927], ["H", "2i", 0.307, 0.9133, 0.615], ["H", "2i", 0.2853, 0.7187, 0.9234], ["H", "2i", 0.3442, 0.5116, 0.4279], ["H", "2i", 0.3777, 0.1765, 0.4743], ["O", "2i", 0.0253, 0.7053, 0.8963], ["O", "2i", 0.4004, 0.3592, 0.2706], ["N", "2i", 0.0335, 0.2814, 0.7469], ["N", "2i", 0.1467, 0.3487, 0.2083], ["Cl", "2i", 0.4106, 0.8259, 0.2533]], "relaxed_in": "r²SCAN+rVV10", "starting_structure": "a measured one from the Crystallography Open Database"}, "values": {"band_gap_eV": 3.31, "gap_type": "direct", "valence_top_at": "zone-boundary point k = (0, 0, 0.5)", "conduction_bottom_at": "zone-boundary point k = (0, 0, 0.5)", "least_direct_gap_eV": 3.31, "band_gap_with_spin_orbit_eV": 3.31}, "ground_state": {"method": "r²SCAN+rVV10", "program": "dft", "energy_above_hull_meV_per_atom": 276, "band_gap_eV": 2.58, "magnetic_order": "none"}, "notes_on_the_results": {"notes": ["The conduction bands are as low at a point near k = (0.17, 0, 0.28), to within 0.01 eV.", "Spin–orbit coupling doesn't change the gap in r²SCAN on this structure, and so is taken not to change HSE06's.", "The remaining notes are on the crystal's structure and ground state.", "Its volume ends 7% smaller than in the measured structure from which it began. The calculation leaves out thermal and zero-point expansion."]}, "run_times": {"this_property": ["HSE06 single point with band energies (62 atoms, 18 k-points, bands at 9 k-points): 51 s on 32 vCPUs (Intel Xeon).", "r²SCAN single point, 2 runs (62 atoms): 6 s (18 k-points) and 46 s (75 k-points) on 16 vCPUs.", "r²SCAN single point with band energies, 2 runs (62 atoms, 18 k-points): 17 s (bands at 38 k-points) and 47 s (bands at 96 k-points) on 16 vCPUs (Intel Xeon).", "r²SCAN+SOC single point with band energies (62 atoms, 18 k-points, with a search for the band edges over many further k-points): 61 s on 16 vCPUs (Intel Xeon).", "Together these used 74 vCPU-minutes.", "Of these, the runs added for a study of the band edges with spin–orbit coupling (methods run: r²SCAN, r²SCAN+SOC) used 47 vCPU-minutes.", "A calculation may also rest on runs that weren't added for it."]}}